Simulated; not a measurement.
{"formula": "SrGa2UCl8", "space_group": "P2/m", "property": "electric field gradients and quadrupole couplings", "method": {"name": "r²SCAN+rVV10", "program": "dft", "known_error": "In our tests on 74 crystals, none a known magnet or with a U, 83 quadrupole couplings lay typically 10% from the measured ones, but small ones can be far off, and in four salts with nearly degenerate d orbitals Fe's Mössbauer splittings were mostly 1.6 to 3 times too large."}, "notes": ["The gradients are for atoms at rest. Vzz is the tensor's principal value of largest size. A coupling is the size of eQVzz/h, for the isotope's tabulated quadrupole moment Q (Stone, IAEA, INDC(NDS)-0833, 2021). A site's number counts its element's sites in the structure's order.", "Spin–orbit coupling is left out, which can move the gradients at and beside U. In our tests it moved some heavy elements' by next to nothing, and Bi's in Bi₂Se₃ by over half.", "The gradients are those of the magnetic state, whose order, uneven filling of the orbitals or slight distortion can give a site a gradient or an asymmetry that the structure's symmetry forbids. Where it makes a site's atoms differ, the largest is given. An NQR line leaves out the hyperfine field of that order, which would split it.", "The remaining notes are on the crystal's structure and ground state.", "A partly filled 5f shell has several states in r²SCAN, and a calculation can end in one that is up to 0.1 eV per atom above the lowest, with another gap and another ranking of the magnetic orders. In our tests against measurement, r²SCAN bound uranium's fluorides and chlorides too strongly, by 0.06 to 0.24 eV per atom, and most at its highest valences.", "The ground state's moments on uranium are the spins alone, without the orbital moments that spin–orbit coupling brings. The real moments on uranium, and their order, may be quite different, or they may vanish.", "r²SCAN puts the filled 5f levels of uranium too high and the empty ones too low, so the real gap may be much wider than r²SCAN's, as it was by 1.5 to 2 eV in our tests of three dioxides.", "r²SCAN+rVV10 can choose the wrong magnetic order, or give one to a crystal that really has none."], "caution": "The crystal's structure or ground state is in some doubt; see the notes after the results.", "structure": {"cell": {"a": 6.957, "b": 8.59, "c": 6.203, "beta": 95.05}, "sites": [["Sr", "1a", 0, 0, 0], ["Ga", "2l", 0.5, 0.2337, 0.5], ["U", "1b", 0, 0.5, 0], ["Cl", "2m", 0.2475, 0, 0.3947], ["Cl", "2n", 0.2017, 0.5, 0.3646], ["Cl", "4o", 0.2289, 0.2696, 0.8819]], "relaxed_in": "r²SCAN+rVV10", "starting_structure": "a calculated one from the Alexandria database"}, "values": {"sites": {"Sr": {"Vzz_1e21_V_per_m2": 4.87, "asymmetry": 0.43, "isotope": "87Sr", "quadrupole_coupling_size_MHz": 35.9, "highest_NQR_line_MHz": 5.89}, "Ga": {"Vzz_1e21_V_per_m2": 4.46, "asymmetry": 0.48, "isotope": "69Ga", "quadrupole_coupling_size_MHz": 18.4, "highest_NQR_line_MHz": 9.57}, "U": {"Vzz_1e21_V_per_m2": null}, "Cl1": {"Vzz_1e21_V_per_m2": -3.7, "asymmetry": 0.37, "Vzz_axis": "at 80° to its shortest bond (to Ga)", "isotope": "35Cl", "quadrupole_coupling_size_MHz": 7.31, "highest_NQR_line_MHz": 3.73}, "Cl2": {"Vzz_1e21_V_per_m2": 3.7, "asymmetry": 0.26, "Vzz_axis": "towards a neighbouring U", "isotope": "35Cl", "quadrupole_coupling_size_MHz": 7.32, "highest_NQR_line_MHz": 3.7}, "Cl3": {"Vzz_1e21_V_per_m2": -4.56, "asymmetry": 0.8, "Vzz_axis": "at 88° to its shortest bond (to U)", "isotope": "35Cl", "quadrupole_coupling_size_MHz": 9.02, "highest_NQR_line_MHz": 4.97}}}, "ground_state": {"method": "r²SCAN+rVV10", "program": "dft", "energy_above_hull_meV_per_atom": 156, "magnetic_order": "ferromagnetic", "kind_of_order_is_decided_in_this_method": false}, "notes_on_the_results": {"notes": ["In 10²¹ V/m², Vzz comes out as +34.6 (asymmetry 0.48) at U. That isn't given as a value, since the f shell may be partly filled, and this calculation can't be relied on for which of its orbitals are filled.", "By Löwdin's projections, Cl1's p orbital along the axis of Vzz holds 1.88 electrons, and the two across it 1.78 each on average; Cl2's p orbital along the axis of Vzz holds 1.69 electrons, and the two across it 1.80 each on average; Cl3's p orbital along the axis of Vzz holds 1.85 electrons, and the two across it 1.77 each on average. These counts move charge from anions to cations, so they compare only between sites with like neighbours, and to about 0.03 electron. In our tests an imbalance of under 0.2 electron followed the gradient poorly.", "The remaining notes are on the crystal's structure and ground state.", "The crystal's relaxation moved far from the starting structure.", "The magnetic order is undecided, since the lowest states are too close to rank with confidence.", "The gap depends on the order: in r²SCAN+rVV10 and on the same k-points, another state, with opposed spins and no net moment, has a gap that is 0.08 eV wider."]}, "run_times": {"this_property": ["r²SCAN+rVV10 single point with electric field gradients (12 atoms, 108 k-points, spin-polarised): 57 s on 16 vCPUs (Intel Xeon).", "r²SCAN+rVV10 single point (12 atoms, 108 k-points, spin-polarised): 65 s on 16 vCPUs (Intel Xeon).", "Together these used 33 vCPU-minutes."]}}